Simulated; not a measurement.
{"material": "amorphous Y₀.₇B₀.₃O₁.₅ on GaN", "family": "amorphous insulators on GaN and silicon carbide", "design": {"channel": "GaN", "host": "Y", "guest": "B", "share": 0.3, "nitrogen": 0}, "what": "one periodic stack of amorphous Y₀.₇B₀.₃O₁.₅ and GaN(0001), with two interfaces", "formula": "Ga120Y31B13H18N120O75", "method": "Quenched from the melt with the learned potential PET-MAD, and partly relaxed in r²SCAN with the channel's inner planes held. The barriers use this stack's line-up, HSE06 edges for the channel, and dielectric-dependent PBE0 edges for the vibrating glass. The channel is two mirrored halves, whose backs are capped with hydrogen and face each other across a gap.", "check_against_measurements": {"summary": "Barriers for holes were compared with 18 photoemission values from three groups, mostly of simple oxides on GaN. A change of insulator within one group's values was 0.63 eV off, against 1.03 eV for predicting no change, but among the metal oxides alone it was hardly better than predicting no change. Barriers for electrons failed the same check (1.6 eV off, no better than no change), and oxynitrides, the interface's own dipole and the other properties are unchecked.", "properties": {"barrier for holes": {"bar": "missed, with an error in a change of 0.63 eV, where 0.5 was allowed and predicting no change gives 1.03", "least_change_taken_as_resolved": "0.65 eV"}}, "failed": {"barrier for electrons": "an error in a change of 1.63 eV, against a bar of 0.50 and 1.60 for predicting no change"}}, "known_limit": "Against 12 measured cases on GaN and SiC, ten of this method's conduction edges were within about 0.8 eV, as often high as low. MgO's was about 3 eV too low, and that of an oxide of Al and Ti 1.5 eV too high. So a change in the barrier for electrons between insulators was no better than predicting none.", "caveats": ["By our own rule, a cell is partly crystallised if its cations' strongest Bragg peak is over half a perfect crystal's. Glassy ones have 0.15 to 0.4 of it, and some lie between.", "The hybrid's gaps of these glasses can miss those of real films by about 2 eV either way. Silica's is 9.9 eV against a measured 8.9 (Afanas'ev and Stesmans, 2000), and MgO's barriers on GaN are 2.3 eV for holes and 0.1 for electrons, against a measured 1.2 and 2.8 (Supardan and colleagues, 2019)."], "quench_ps": 13.8, "partly_crystallised": false, "strongest_bragg_peak_of_the_cations": 0.263, "barriers_ev": {"electrons": 1.413, "holes": 1.924}, "r2scan_gap_at_one_k_point_ev": 1.832, "largest_force_left_ev_angstrom": 0.067, "structure_from_learned_potential": {"lattice_angstrom": [[9.567, 5.524, 0.0], [-9.567, 5.524, 0.0], [0.0, 0.0, 46.022]], "sites_fractional": [["Ga", 0.0037, 0.5019, 0.6062], ["Ga", 0.1739, 0.8326, 0.6101], ["Ga", 0.9995, 0.9979, 0.61], ["Ga", 0.1722, 0.335, 0.6113], ["Ga", 0.3403, 0.6663, 0.6081], ["Ga", 0.3323, 0.1652, 0.6091], ["Ga", 0.5087, 0.5058, 0.6095], ["Ga", 0.6731, 0.838, 0.6065], ["Ga", 0.5068, 0.0056, 0.6114], ["Ga", 0.677, 0.3407, 0.6085], ["Ga", 0.8377, 0.6742, 0.6077], ["Ga", 0.8394, 0.1709, 0.6109], ["N", 0.1724, 0.6669, 0.595], ["N", 0.3389, 0.0013, 0.5961], ["N", 0.1657, 0.1656, 0.596], ["N", 0.3382, 0.4978, 0.5953], ["N", 0.5045, 0.8391, 0.5959], ["N", 0.5048, 0.334, 0.5969], ["N", 0.6701, 0.6692, 0.5936], ["N", 0.839, 0.0067, 0.5948], ["N", 0.6727, 0.1714, 0.5964], ["N", 0.8387, 0.5075, 0.5945], ["N", 0.0094, 0.8373, 0.5957], ["N", 0.0059, 0.3354, 0.5958], ["Ga", 0.1677, 0.6673, 0.5528], ["Ga", 0.3343, 0.0001, 0.5536], ["Ga", 0.166, 0.1665, 0.5536], ["Ga", 0.3335, 0.4988, 0.5533], ["Ga", 0.5005, 0.8347, 0.5532], ["Ga", 0.5005, 0.3334, 0.5537], ["Ga", 0.6665, 0.6664, 0.5522], ["Ga", 0.8348, 0.0017, 0.5529], ["Ga", 0.6674, 0.1667, 0.5537], ["Ga", 0.8336, 0.5011, 0.5524], ["Ga", 0.0018, 0.8345, 0.5533], ["Ga", 0.0009, 0.3325, 0.5534], ["N", 0.0, 0.5, 0.5393], ["N", 0.1667, 0.8333, 0.5393], ["N", 0.0, 0.0, 0.5393], ["N", 0.1667, 0.3333, 0.5393], ["N", 0.3333, 0.6667, 0.5393], ["N", 0.3333, 0.1667, 0.5393], ["N", 0.5, 0.5, 0.5393], ["N", 0.6667, 0.8333, 0.5393], ["N", 0.5, 0.0, 0.5393], ["N", 0.6667, 0.3333, 0.5393], ["N", 0.8333, 0.6667, 0.5393], ["N", 0.8333, 0.1667, 0.5393], ["Ga", 0.0, 0.5, 0.4968], ["Ga", 0.1667, 0.8333, 0.4968], ["Ga", 0.0, 0.0, 0.4968], ["Ga", 0.1667, 0.3333, 0.4968], ["Ga", 0.3333, 0.6667, 0.4968], ["Ga", 0.3333, 0.1667, 0.4968], ["Ga", 0.5, 0.5, 0.4968], ["Ga", 0.6667, 0.8333, 0.4968], ["Ga", 0.5, 0.0, 0.4968], ["Ga", 0.6667, 0.3333, 0.4968], ["Ga", 0.8333, 0.6667, 0.4968], ["Ga", 0.8333, 0.1667, 0.4968], ["N", 0.1667, 0.6667, 0.4829], ["N", 0.3333, 1.0, 0.4829], ["N", 0.1667, 0.1667, 0.4829], ["N", 0.3333, 0.5, 0.4829], ["N", 0.5, 0.8333, 0.4829], ["N", 0.5, 0.3333, 0.4829], ["N", 0.6667, 0.6667, 0.4829], ["N", 0.8333, 1.0, 0.4829], ["N", 0.6667, 0.1667, 0.4829], ["N", 0.8333, 0.5, 0.4829], ["N", 0.0, 0.8333, 0.4829], ["N", 1.0, 0.3333, 0.4829], ["Ga", 0.1667, 0.6667, 0.4404], ["Ga", 0.3333, 1.0, 0.4404], ["Ga", 0.1667, 0.1667, 0.4404], ["Ga", 0.3333, 0.5, 0.4404], ["Ga", 0.5, 0.8333, 0.4404], ["Ga", 0.5, 0.3333, 0.4404], ["Ga", 0.6667, 0.6667, 0.4404], ["Ga", 0.8333, 1.0, 0.4404], ["Ga", 0.6667, 0.1667, 0.4404], ["Ga", 0.8333, 0.5, 0.4404], ["Ga", 0.0, 0.8333, 0.4404], ["Ga", 1.0, 0.3333, 0.4404], ["N", 0.0, 0.5, 0.4264], ["N", 0.1667, 0.8333, 0.4264], ["N", 0.0, 0.0, 0.4264], ["N", 0.1667, 0.3333, 0.4264], ["N", 0.3333, 0.6667, 0.4264], ["N", 0.3333, 0.1667, 0.4264], ["N", 0.5, 0.5, 0.4264], ["N", 0.6667, 0.8333, 0.4264], ["N", 0.5, 0.0, 0.4264], ["N", 0.6667, 0.3333, 0.4264], ["N", 0.8333, 0.6667, 0.4264], ["N", 0.8333, 0.1667, 0.4264], ["Ga", 0.0, 0.5, 0.3839], ["Ga", 0.1667, 0.8333, 0.3839], ["Ga", 0.0, 0.0, 0.3839], ["Ga", 0.1667, 0.3333, 0.3839], ["Ga", 0.3333, 0.6667, 0.3839], ["Ga", 0.3333, 0.1667, 0.3839], ["Ga", 0.5, 0.5, 0.3839], ["Ga", 0.6667, 0.8333, 0.3839], ["Ga", 0.5, 0.0, 0.3839], ["Ga", 0.6667, 0.3333, 0.3839], ["Ga", 0.8333, 0.6667, 0.3839], ["Ga", 0.8333, 0.1667, 0.3839], ["N", 0.1667, 0.6667, 0.37], ["N", 0.3333, 1.0, 0.37], ["N", 0.1667, 0.1667, 0.37], ["N", 0.3333, 0.5, 0.37], ["N", 0.5, 0.8333, 0.37], ["N", 0.5, 0.3333, 0.37], ["N", 0.6667, 0.6667, 0.37], ["N", 0.8333, 1.0, 0.37], ["N", 0.6667, 0.1667, 0.37], ["N", 0.8333, 0.5, 0.37], ["N", 0.0, 0.8333, 0.37], ["N", 1.0, 0.3333, 0.37], ["H", 0.3333, 1.0, 0.3478], ["H", 0.1667, 0.1667, 0.3478], ["H", 0.3333, 0.5, 0.3478], ["H", 0.5, 0.8333, 0.3478], ["H", 0.6667, 0.6667, 0.3478], ["H", 0.6667, 0.1667, 0.3478], ["H", 0.8333, 0.5, 0.3478], ["H", 0.0, 0.8333, 0.3478], ["H", 1.0, 0.3333, 0.3478], ["Ga", 0.9942, 0.4998, 0.0001], ["Ga", 0.1621, 0.8366, 0.0006], ["Ga", 0.0045, 0.0067, 0.9986], ["Ga", 0.1682, 0.3354, 0.0018], ["Ga", 0.3223, 0.669, 0.9985], ["Ga", 0.3343, 0.1714, 0.0013], ["Ga", 0.5001, 0.5017, 0.9989], ["Ga", 0.6655, 0.8362, 0.9985], ["Ga", 0.4981, 0.001, 0.9988], ["Ga", 0.6651, 0.3324, 0.0003], ["Ga", 0.8329, 0.6709, 0.9992], ["Ga", 0.8348, 0.1684, 0.9989], ["N", 0.1598, 0.668, 0.0142], ["N", 0.3326, 0.0017, 0.0139], ["N", 0.1676, 0.1692, 0.015], ["N", 0.3353, 0.507, 0.0132], ["N", 0.4959, 0.8331, 0.0125], ["N", 0.5014, 0.3381, 0.0142], ["N", 0.6646, 0.6688, 0.0132], ["N", 0.8329, 0.0015, 0.013], ["N", 0.666, 0.1656, 0.0136], ["N", 0.8298, 0.5023, 0.0138], ["N", 0.9969, 0.8366, 0.0141], ["N", 0.9993, 0.3353, 0.0141], ["Ga", 0.166, 0.6667, 0.0563], ["Ga", 0.3336, 0.0001, 0.0562], ["Ga", 0.1663, 0.1663, 0.0568], ["Ga", 0.3345, 0.5017, 0.0559], ["Ga", 0.4996, 0.8332, 0.0554], ["Ga", 0.5005, 0.3345, 0.0564], ["Ga", 0.6665, 0.667, 0.0557], ["Ga", 0.8335, 0.0002, 0.0556], ["Ga", 0.6667, 0.1662, 0.0559], ["Ga", 0.833, 0.5007, 0.0561], ["Ga", 0.9994, 0.8338, 0.0561], ["Ga", 0.9995, 0.3333, 0.0563], ["N", 0.0, 0.5, 0.0703], ["N", 0.1667, 0.8333, 0.0703], ["N", 0.0, 0.0, 0.0703], ["N", 0.1667, 0.3333, 0.0703], ["N", 0.3333, 0.6667, 0.0703], ["N", 0.3333, 0.1667, 0.0703], ["N", 0.5, 0.5, 0.0703], ["N", 0.6667, 0.8333, 0.0703], ["N", 0.5, 0.0, 0.0703], ["N", 0.6667, 0.3333, 0.0703], ["N", 0.8333, 0.6667, 0.0703], ["N", 0.8333, 0.1667, 0.0703], ["Ga", 0.0, 0.5, 0.1129], ["Ga", 0.1667, 0.8333, 0.1129], ["Ga", 0.0, 0.0, 0.1129], ["Ga", 0.1667, 0.3333, 0.1129], ["Ga", 0.3333, 0.6667, 0.1129], ["Ga", 0.3333, 0.1667, 0.1129], ["Ga", 0.5, 0.5, 0.1129], ["Ga", 0.6667, 0.8333, 0.1129], ["Ga", 0.5, 0.0, 0.1129], ["Ga", 0.6667, 0.3333, 0.1129], ["Ga", 0.8333, 0.6667, 0.1129], ["Ga", 0.8333, 0.1667, 0.1129], ["N", 0.1667, 0.6667, 0.1268], ["N", 0.3333, 1.0, 0.1268], ["N", 0.1667, 0.1667, 0.1268], ["N", 0.3333, 0.5, 0.1268], ["N", 0.5, 0.8333, 0.1268], ["N", 0.5, 0.3333, 0.1268], ["N", 0.6667, 0.6667, 0.1268], ["N", 0.8333, 1.0, 0.1268], ["N", 0.6667, 0.1667, 0.1268], ["N", 0.8333, 0.5, 0.1268], ["N", 0.0, 0.8333, 0.1268], ["N", 1.0, 0.3333, 0.1268], ["Ga", 0.1667, 0.6667, 0.1693], ["Ga", 0.3333, 1.0, 0.1693], ["Ga", 0.1667, 0.1667, 0.1693], ["Ga", 0.3333, 0.5, 0.1693], ["Ga", 0.5, 0.8333, 0.1693], ["Ga", 0.5, 0.3333, 0.1693], ["Ga", 0.6667, 0.6667, 0.1693], ["Ga", 0.8333, 1.0, 0.1693], ["Ga", 0.6667, 0.1667, 0.1693], ["Ga", 0.8333, 0.5, 0.1693], ["Ga", 0.0, 0.8333, 0.1693], ["Ga", 1.0, 0.3333, 0.1693], ["N", 0.0, 0.5, 0.1832], ["N", 0.1667, 0.8333, 0.1832], ["N", 0.0, 0.0, 0.1832], ["N", 0.1667, 0.3333, 0.1832], ["N", 0.3333, 0.6667, 0.1832], ["N", 0.3333, 0.1667, 0.1832], ["N", 0.5, 0.5, 0.1832], ["N", 0.6667, 0.8333, 0.1832], ["N", 0.5, 0.0, 0.1832], ["N", 0.6667, 0.3333, 0.1832], ["N", 0.8333, 0.6667, 0.1832], ["N", 0.8333, 0.1667, 0.1832], ["Ga", 0.0, 0.5, 0.2257], ["Ga", 0.1667, 0.8333, 0.2257], ["Ga", 0.0, 0.0, 0.2257], ["Ga", 0.1667, 0.3333, 0.2257], ["Ga", 0.3333, 0.6667, 0.2257], ["Ga", 0.3333, 0.1667, 0.2257], ["Ga", 0.5, 0.5, 0.2257], ["Ga", 0.6667, 0.8333, 0.2257], ["Ga", 0.5, 0.0, 0.2257], ["Ga", 0.6667, 0.3333, 0.2257], ["Ga", 0.8333, 0.6667, 0.2257], ["Ga", 0.8333, 0.1667, 0.2257], ["N", 0.1667, 0.6667, 0.2396], ["N", 0.3333, 1.0, 0.2396], ["N", 0.1667, 0.1667, 0.2396], ["N", 0.3333, 0.5, 0.2396], ["N", 0.5, 0.8333, 0.2396], ["N", 0.5, 0.3333, 0.2396], ["N", 0.6667, 0.6667, 0.2396], ["N", 0.8333, 1.0, 0.2396], ["N", 0.6667, 0.1667, 0.2396], ["N", 0.8333, 0.5, 0.2396], ["N", 0.0, 0.8333, 0.2396], ["N", 1.0, 0.3333, 0.2396], ["H", 0.3333, 1.0, 0.2618], ["H", 0.1667, 0.1667, 0.2618], ["H", 0.3333, 0.5, 0.2618], ["H", 0.5, 0.8333, 0.2618], ["H", 0.6667, 0.6667, 0.2618], ["H", 0.6667, 0.1667, 0.2618], ["H", 0.8333, 0.5, 0.2618], ["H", 0.0, 0.8333, 0.2618], ["H", 1.0, 0.3333, 0.2618], ["B", 0.3518, 0.9146, 0.7993], ["O", 0.5258, 0.343, 0.7671], ["Y", 0.6384, 0.9081, 0.8714], ["Y", 0.0083, 0.2797, 0.8138], ["O", 0.9177, 0.6793, 0.8542], ["O", 0.3745, 0.7249, 0.7037], ["B", 0.7106, 0.0264, 0.7251], ["B", 0.3868, 0.8708, 0.8886], ["Y", 0.6972, 0.4172, 0.7979], ["O", 0.9808, 0.8888, 0.7746], ["O", 0.1897, 0.2442, 0.8003], ["O", 0.854, 0.2265, 0.8986], ["O", 0.5206, 0.0321, 0.6519], ["O", 0.4968, 0.2211, 0.6955], ["Y", 0.525, 0.7028, 0.677], ["O", 0.9869, 0.4957, 0.9598], ["Y", 0.1159, 0.0734, 0.8744], ["O", 0.8436, 0.1885, 0.7801], ["O", 0.3088, 0.1507, 0.6488], ["O", 0.5024, 0.5009, 0.9567], ["O", 0.7839, 0.7949, 0.688], ["O", 0.9934, 0.5039, 0.6473], ["O", 0.1758, 0.3197, 0.6511], ["O", 0.6746, 0.3458, 0.8412], ["O", 0.0712, 0.5076, 0.8985], ["O", 0.6875, 0.9031, 0.7372], ["Y", 0.4892, 0.6761, 0.8118], ["O", 0.2526, 0.1336, 0.7446], ["Y", 0.0316, 0.353, 0.936], ["O", 0.4596, 0.6514, 0.7649], ["O", 0.863, 0.4518, 0.6917], ["Y", 0.6909, 0.4925, 0.9337], ["O", 0.5114, 0.0007, 0.8924], ["Y", 0.8681, 0.432, 0.8734], ["O", 0.2007, 0.2616, 0.7084], ["Y", 0.3212, 0.0122, 0.937], ["Y", 0.8572, 0.8674, 0.9356], ["O", 0.3077, 0.9263, 0.723], ["B", 0.1943, 0.7987, 0.7298], ["O", 0.3083, 0.1534, 0.9], ["Y", 0.5038, 0.2751, 0.8714], ["O", 0.781, 0.6256, 0.7323], ["O", 0.048, 0.189, 0.9035], ["B", 0.8701, 0.446, 0.662], ["O", 0.4947, 0.0094, 0.9582], ["B", 0.8728, 0.3111, 0.7686], ["O", 0.669, 0.3196, 0.9021], ["O", 0.9506, 0.9635, 0.6501], ["O", 0.1876, 0.7288, 0.7553], ["B", 0.8516, 0.9817, 0.834], ["O", 0.2956, 0.6727, 0.9581], ["O", 0.35, 0.6525, 0.6474], ["B", 0.931, 0.7216, 0.8826], ["B", 0.1696, 0.1417, 0.7237], ["B", 0.9062, 0.1373, 0.8998], ["O", 0.3965, 0.0334, 0.7825], ["Y", 0.4432, 0.8213, 0.7471], ["O", 0.2959, 0.1739, 0.8366], ["Y", 0.8681, 0.8618, 0.7341], ["O", 0.0167, 0.0175, 0.9593], ["O", 0.8914, 0.6161, 0.9034], ["O", 0.9821, 0.8571, 0.8919], ["O", 0.8175, 0.9953, 0.9], ["O", 0.0902, 0.7239, 0.7097], ["B", 0.2306, 0.2485, 0.8286], ["Y", 0.0013, 0.1513, 0.6774], ["Y", 0.477, 0.1617, 0.7427], ["O", 0.5457, 0.4716, 0.8936], ["O", 0.7271, 0.852, 0.8309], ["Y", 0.1906, 0.0433, 0.7901], ["O", 0.1815, 0.3409, 0.9622], ["Y", 0.6873, 0.1833, 0.681], ["O", 0.1583, 0.8468, 0.9604], ["O", 0.4794, 0.5745, 0.8555], ["O", 0.8454, 0.1844, 0.9587], ["Y", 0.8673, 0.755, 0.8128], ["O", 0.9125, 0.6002, 0.7906], ["O", 0.1737, 0.292, 0.85], ["O", 0.0057, 0.4496, 0.8369], ["O", 0.8217, 0.1118, 0.7078], ["O", 0.8338, 0.7062, 0.6469], ["O", 0.5289, 0.514, 0.6494], ["Y", 0.1017, 0.6717, 0.9321], ["O", 0.2219, 0.8634, 0.8122], ["Y", 0.5554, 0.5361, 0.7514], ["O", 0.6557, 0.6017, 0.7969], ["Y", 0.128, 0.627, 0.8042], ["O", 0.6665, 0.326, 0.9604], ["Y", 0.2379, 0.5195, 0.8679], ["O", 0.0099, 0.4272, 0.7712], ["O", 0.2662, 0.8421, 0.902], ["Y", 0.3356, 0.0064, 0.6753], ["Y", 0.9403, 0.5634, 0.7439], ["O", 0.8303, 0.6779, 0.9588], ["O", 0.2024, 0.8193, 0.6495], ["O", 0.6109, 0.7145, 0.8963], ["O", 0.423, 0.8421, 0.798], ["B", 0.8212, 0.8292, 0.6575], ["Y", 0.465, 0.6669, 0.9376], ["O", 0.9787, 0.9848, 0.8315], ["Y", 0.3148, 0.3186, 0.9324], ["O", 0.6969, 0.8334, 0.6457], ["Y", 0.1896, 0.6476, 0.6751], ["O", 0.5202, 0.5277, 0.7038], ["O", 0.3165, 0.494, 0.9092], ["O", 0.2689, 0.5597, 0.8194], ["O", 0.7731, 0.3398, 0.7564], ["O", 0.6625, 0.8287, 0.958], ["O", 0.5981, 0.0512, 0.7248], ["O", 0.3995, 0.774, 0.8716], ["O", 0.0506, 0.0253, 0.713], ["O", 0.8465, 0.1857, 0.6508], ["B", 0.5413, 0.5854, 0.8817], ["O", 0.8411, 0.0938, 0.8416], ["Y", 0.3688, 0.3368, 0.676], ["Y", 0.673, 0.1646, 0.9334], ["Y", 0.7221, 0.5642, 0.6845], ["O", 0.3479, 0.1865, 0.9617], ["O", 0.7364, 0.3806, 0.6491]]}, "structure_after_r2scan": {"lattice_angstrom": [[9.567, 5.524, 0.0], [-9.567, 5.524, 0.0], [0.0, 0.0, 46.022]], "sites_fractional": [["Ga", 0.9991, 0.4985, 0.6069], ["Ga", 0.1697, 0.8298, 0.6102], ["Ga", 0.9948, 0.9937, 0.6106], ["Ga", 0.1668, 0.3307, 0.6118], ["Ga", 0.336, 0.6626, 0.6084], ["Ga", 0.3285, 0.1619, 0.609], ["Ga", 0.5048, 0.5024, 0.6096], ["Ga", 0.6688, 0.8344, 0.6069], ["Ga", 0.503, 0.0022, 0.6116], ["Ga", 0.6723, 0.3371, 0.6086], ["Ga", 0.8337, 0.6703, 0.608], ["Ga", 0.835, 0.1678, 0.6115], ["N", 0.168, 0.6637, 0.5954], ["N", 0.3355, 0.9981, 0.5962], ["N", 0.1613, 0.1619, 0.5963], ["N", 0.3339, 0.4941, 0.5957], ["N", 0.5007, 0.8357, 0.5961], ["N", 0.5011, 0.3309, 0.5968], ["N", 0.6667, 0.6663, 0.5938], ["N", 0.8353, 0.0037, 0.5953], ["N", 0.669, 0.1683, 0.5966], ["N", 0.835, 0.5041, 0.5948], ["N", 0.0051, 0.8342, 0.596], ["N", 0.0017, 0.3325, 0.5962], ["Ga", 0.1671, 0.6668, 0.553], ["Ga", 0.334, 0.9996, 0.5536], ["Ga", 0.1652, 0.1661, 0.5537], ["Ga", 0.333, 0.4983, 0.5534], ["Ga", 0.5, 0.8343, 0.5534], ["Ga", 0.5, 0.3331, 0.5536], ["Ga", 0.6662, 0.6661, 0.5523], ["Ga", 0.8344, 0.0014, 0.5532], ["Ga", 0.667, 0.1662, 0.5537], ["Ga", 0.8334, 0.5009, 0.5525], ["Ga", 0.0013, 0.8343, 0.5534], ["Ga", 0.0005, 0.3323, 0.5536], ["N", 0.0, 0.5, 0.5393], ["N", 0.1667, 0.8333, 0.5393], ["N", 0.0, 0.0, 0.5393], ["N", 0.1667, 0.3333, 0.5393], ["N", 0.3333, 0.6667, 0.5393], ["N", 0.3333, 0.1667, 0.5393], ["N", 0.5, 0.5, 0.5393], ["N", 0.6667, 0.8333, 0.5393], ["N", 0.5, 0.0, 0.5393], ["N", 0.6667, 0.3333, 0.5393], ["N", 0.8333, 0.6667, 0.5393], ["N", 0.8333, 0.1667, 0.5393], ["Ga", 0.0, 0.5, 0.4968], ["Ga", 0.1667, 0.8333, 0.4968], ["Ga", 0.0, 0.0, 0.4968], ["Ga", 0.1667, 0.3333, 0.4968], ["Ga", 0.3333, 0.6667, 0.4968], ["Ga", 0.3333, 0.1667, 0.4968], ["Ga", 0.5, 0.5, 0.4968], ["Ga", 0.6667, 0.8333, 0.4968], ["Ga", 0.5, 0.0, 0.4968], ["Ga", 0.6667, 0.3333, 0.4968], ["Ga", 0.8333, 0.6667, 0.4968], ["Ga", 0.8333, 0.1667, 0.4968], ["N", 0.1667, 0.6667, 0.4829], ["N", 0.3333, 1.0, 0.4829], ["N", 0.1667, 0.1667, 0.4829], ["N", 0.3333, 0.5, 0.4829], ["N", 0.5, 0.8333, 0.4829], ["N", 0.5, 0.3333, 0.4829], ["N", 0.6667, 0.6667, 0.4829], ["N", 0.8333, 1.0, 0.4829], ["N", 0.6667, 0.1667, 0.4829], ["N", 0.8333, 0.5, 0.4829], ["N", 0.0, 0.8333, 0.4829], ["N", 1.0, 0.3333, 0.4829], ["Ga", 0.1667, 0.6667, 0.4404], ["Ga", 0.3333, 1.0, 0.4404], ["Ga", 0.1667, 0.1667, 0.4404], ["Ga", 0.3333, 0.5, 0.4404], ["Ga", 0.5, 0.8333, 0.4404], ["Ga", 0.5, 0.3333, 0.4404], ["Ga", 0.6667, 0.6667, 0.4404], ["Ga", 0.8333, 1.0, 0.4404], ["Ga", 0.6667, 0.1667, 0.4404], ["Ga", 0.8333, 0.5, 0.4404], ["Ga", 0.0, 0.8333, 0.4404], ["Ga", 1.0, 0.3333, 0.4404], ["N", 0.0, 0.5, 0.4264], ["N", 0.1667, 0.8333, 0.4264], ["N", 0.0, 0.0, 0.4264], ["N", 0.1667, 0.3333, 0.4264], ["N", 0.3333, 0.6667, 0.4264], ["N", 0.3333, 0.1667, 0.4264], ["N", 0.5, 0.5, 0.4264], ["N", 0.6667, 0.8333, 0.4264], ["N", 0.5, 0.0, 0.4264], ["N", 0.6667, 0.3333, 0.4264], ["N", 0.8333, 0.6667, 0.4264], ["N", 0.8333, 0.1667, 0.4264], ["Ga", 0.0, 0.5, 0.3839], ["Ga", 0.1667, 0.8333, 0.3839], ["Ga", 0.0, 0.0, 0.3839], ["Ga", 0.1667, 0.3333, 0.3839], ["Ga", 0.3333, 0.6667, 0.3839], ["Ga", 0.3333, 0.1667, 0.3839], ["Ga", 0.5, 0.5, 0.3839], ["Ga", 0.6667, 0.8333, 0.3839], ["Ga", 0.5, 0.0, 0.3839], ["Ga", 0.6667, 0.3333, 0.3839], ["Ga", 0.8333, 0.6667, 0.3839], ["Ga", 0.8333, 0.1667, 0.3839], ["N", 0.1667, 0.6667, 0.37], ["N", 0.3333, 1.0, 0.37], ["N", 0.1667, 0.1667, 0.37], ["N", 0.3333, 0.5, 0.37], ["N", 0.5, 0.8333, 0.37], ["N", 0.5, 0.3333, 0.37], ["N", 0.6667, 0.6667, 0.37], ["N", 0.8333, 1.0, 0.37], ["N", 0.6667, 0.1667, 0.37], ["N", 0.8333, 0.5, 0.37], ["N", 0.0, 0.8333, 0.37], ["N", 1.0, 0.3333, 0.37], ["H", 0.3333, 1.0, 0.3478], ["H", 0.1667, 0.1667, 0.3478], ["H", 0.3333, 0.5, 0.3478], ["H", 0.5, 0.8333, 0.3478], ["H", 0.6667, 0.6667, 0.3478], ["H", 0.6667, 0.1667, 0.3478], ["H", 0.8333, 0.5, 0.3478], ["H", 0.0, 0.8333, 0.3478], ["H", 1.0, 0.3333, 0.3478], ["Ga", 0.9974, 0.5019, 0.0003], ["Ga", 0.1632, 0.8335, 0.0012], ["Ga", 0.0019, 0.0019, 0.9993], ["Ga", 0.167, 0.3323, 0.0019], ["Ga", 0.3245, 0.667, 0.0001], ["Ga", 0.3338, 0.1688, 0.0016], ["Ga", 0.4982, 0.4994, 0.9995], ["Ga", 0.6632, 0.8328, 0.9993], ["Ga", 0.4993, 0.9993, 0.9993], ["Ga", 0.6667, 0.333, 0.0008], ["Ga", 0.8342, 0.6698, 0.9977], ["Ga", 0.8383, 0.17, 0.9993], ["N", 0.1615, 0.6672, 0.015], ["N", 0.3338, 0.0002, 0.014], ["N", 0.1663, 0.1658, 0.0151], ["N", 0.3346, 0.5028, 0.0138], ["N", 0.497, 0.8327, 0.0134], ["N", 0.5012, 0.3363, 0.0143], ["N", 0.6661, 0.6662, 0.0127], ["N", 0.8317, 0.0001, 0.0131], ["N", 0.6675, 0.1655, 0.0135], ["N", 0.8317, 0.5031, 0.0136], ["N", 0.9966, 0.8329, 0.0141], ["N", 0.0012, 0.3369, 0.0143], ["Ga", 0.1659, 0.6666, 0.0567], ["Ga", 0.3337, 0.9998, 0.0563], ["Ga", 0.1661, 0.166, 0.0568], ["Ga", 0.3341, 0.5007, 0.0562], ["Ga", 0.4998, 0.8335, 0.0559], ["Ga", 0.5004, 0.3343, 0.0565], ["Ga", 0.6671, 0.6665, 0.0556], ["Ga", 0.8332, 0.0001, 0.0557], ["Ga", 0.6669, 0.1661, 0.056], ["Ga", 0.8334, 0.5013, 0.056], ["Ga", 0.9989, 0.8329, 0.0561], ["Ga", 0.9999, 0.3339, 0.0564], ["N", 0.0, 0.5, 0.0703], ["N", 0.1667, 0.8333, 0.0703], ["N", 0.0, 0.0, 0.0703], ["N", 0.1667, 0.3333, 0.0703], ["N", 0.3333, 0.6667, 0.0703], ["N", 0.3333, 0.1667, 0.0703], ["N", 0.5, 0.5, 0.0703], ["N", 0.6667, 0.8333, 0.0703], ["N", 0.5, 0.0, 0.0703], ["N", 0.6667, 0.3333, 0.0703], ["N", 0.8333, 0.6667, 0.0703], ["N", 0.8333, 0.1667, 0.0703], ["Ga", 0.0, 0.5, 0.1129], ["Ga", 0.1667, 0.8333, 0.1129], ["Ga", 0.0, 0.0, 0.1129], ["Ga", 0.1667, 0.3333, 0.1129], ["Ga", 0.3333, 0.6667, 0.1129], ["Ga", 0.3333, 0.1667, 0.1129], ["Ga", 0.5, 0.5, 0.1129], ["Ga", 0.6667, 0.8333, 0.1129], ["Ga", 0.5, 0.0, 0.1129], ["Ga", 0.6667, 0.3333, 0.1129], ["Ga", 0.8333, 0.6667, 0.1129], ["Ga", 0.8333, 0.1667, 0.1129], ["N", 0.1667, 0.6667, 0.1268], ["N", 0.3333, 1.0, 0.1268], ["N", 0.1667, 0.1667, 0.1268], ["N", 0.3333, 0.5, 0.1268], ["N", 0.5, 0.8333, 0.1268], ["N", 0.5, 0.3333, 0.1268], ["N", 0.6667, 0.6667, 0.1268], ["N", 0.8333, 1.0, 0.1268], ["N", 0.6667, 0.1667, 0.1268], ["N", 0.8333, 0.5, 0.1268], ["N", 0.0, 0.8333, 0.1268], ["N", 1.0, 0.3333, 0.1268], ["Ga", 0.1667, 0.6667, 0.1693], ["Ga", 0.3333, 1.0, 0.1693], ["Ga", 0.1667, 0.1667, 0.1693], ["Ga", 0.3333, 0.5, 0.1693], ["Ga", 0.5, 0.8333, 0.1693], ["Ga", 0.5, 0.3333, 0.1693], ["Ga", 0.6667, 0.6667, 0.1693], ["Ga", 0.8333, 1.0, 0.1693], ["Ga", 0.6667, 0.1667, 0.1693], ["Ga", 0.8333, 0.5, 0.1693], ["Ga", 0.0, 0.8333, 0.1693], ["Ga", 1.0, 0.3333, 0.1693], ["N", 0.0, 0.5, 0.1832], ["N", 0.1667, 0.8333, 0.1832], ["N", 0.0, 0.0, 0.1832], ["N", 0.1667, 0.3333, 0.1832], ["N", 0.3333, 0.6667, 0.1832], ["N", 0.3333, 0.1667, 0.1832], ["N", 0.5, 0.5, 0.1832], ["N", 0.6667, 0.8333, 0.1832], ["N", 0.5, 0.0, 0.1832], ["N", 0.6667, 0.3333, 0.1832], ["N", 0.8333, 0.6667, 0.1832], ["N", 0.8333, 0.1667, 0.1832], ["Ga", 0.0, 0.5, 0.2257], ["Ga", 0.1667, 0.8333, 0.2257], ["Ga", 0.0, 0.0, 0.2257], ["Ga", 0.1667, 0.3333, 0.2257], ["Ga", 0.3333, 0.6667, 0.2257], ["Ga", 0.3333, 0.1667, 0.2257], ["Ga", 0.5, 0.5, 0.2257], ["Ga", 0.6667, 0.8333, 0.2257], ["Ga", 0.5, 0.0, 0.2257], ["Ga", 0.6667, 0.3333, 0.2257], ["Ga", 0.8333, 0.6667, 0.2257], ["Ga", 0.8333, 0.1667, 0.2257], ["N", 0.1667, 0.6667, 0.2396], ["N", 0.3333, 1.0, 0.2396], ["N", 0.1667, 0.1667, 0.2396], ["N", 0.3333, 0.5, 0.2396], ["N", 0.5, 0.8333, 0.2396], ["N", 0.5, 0.3333, 0.2396], ["N", 0.6667, 0.6667, 0.2396], ["N", 0.8333, 1.0, 0.2396], ["N", 0.6667, 0.1667, 0.2396], ["N", 0.8333, 0.5, 0.2396], ["N", 0.0, 0.8333, 0.2396], ["N", 1.0, 0.3333, 0.2396], ["H", 0.3333, 1.0, 0.2618], ["H", 0.1667, 0.1667, 0.2618], ["H", 0.3333, 0.5, 0.2618], ["H", 0.5, 0.8333, 0.2618], ["H", 0.6667, 0.6667, 0.2618], ["H", 0.6667, 0.1667, 0.2618], ["H", 0.8333, 0.5, 0.2618], ["H", 0.0, 0.8333, 0.2618], ["H", 1.0, 0.3333, 0.2618], ["B", 0.3301, 0.8922, 0.7995], ["O", 0.5021, 0.3217, 0.7679], ["Y", 0.5994, 0.8813, 0.8715], ["Y", 0.9842, 0.2522, 0.817], ["O", 0.8912, 0.6672, 0.8521], ["O", 0.3581, 0.7077, 0.7042], ["B", 0.6901, 0.0085, 0.725], ["B", 0.345, 0.862, 0.8874], ["Y", 0.674, 0.3972, 0.7988], ["O", 0.9609, 0.8727, 0.7746], ["O", 0.1671, 0.2228, 0.8026], ["O", 0.871, 0.2443, 0.8994], ["O", 0.5121, 0.0245, 0.6523], ["O", 0.4863, 0.2118, 0.6966], ["Y", 0.5127, 0.6929, 0.6772], ["O", 0.9923, 0.5075, 0.96], ["Y", 0.0987, 0.045, 0.8754], ["O", 0.825, 0.1701, 0.7827], ["O", 0.304, 0.1456, 0.6487], ["O", 0.4909, 0.4926, 0.9571], ["O", 0.7698, 0.781, 0.6883], ["O", 0.9825, 0.497, 0.6483], ["O", 0.163, 0.3096, 0.6518], ["O", 0.6524, 0.3249, 0.8419], ["O", 0.0534, 0.5229, 0.8983], ["O", 0.6673, 0.8857, 0.7373], ["Y", 0.4665, 0.653, 0.8114], ["O", 0.2315, 0.1123, 0.7456], ["Y", 0.046, 0.3763, 0.9353], ["O", 0.437, 0.6307, 0.7646], ["O", 0.8461, 0.4303, 0.6923], ["Y", 0.6672, 0.4809, 0.9331], ["O", 0.4631, 0.9969, 0.8846], ["Y", 0.8451, 0.4136, 0.8735], ["O", 0.191, 0.2438, 0.7087], ["Y", 0.3188, 0.0027, 0.9377], ["Y", 0.8386, 0.8753, 0.9342], ["O", 0.2859, 0.9074, 0.7223], ["B", 0.173, 0.7801, 0.7297], ["O", 0.287, 0.1372, 0.9018], ["Y", 0.4805, 0.228, 0.8726], ["O", 0.7593, 0.6045, 0.7325], ["O", 0.9847, 0.1084, 0.9037], ["B", 0.8576, 0.4338, 0.6624], ["O", 0.498, 0.0071, 0.9583], ["B", 0.8532, 0.2908, 0.7702], ["O", 0.6479, 0.2983, 0.9032], ["O", 0.9407, 0.9541, 0.6508], ["O", 0.1685, 0.7129, 0.7555], ["B", 0.8227, 0.9582, 0.8357], ["O", 0.2985, 0.6624, 0.9609], ["O", 0.34, 0.6476, 0.6477], ["B", 0.891, 0.6996, 0.8805], ["B", 0.1517, 0.1235, 0.7245], ["B", 0.8677, 0.1193, 0.9013], ["O", 0.3751, 0.0119, 0.7828], ["Y", 0.4227, 0.8024, 0.7473], ["O", 0.2722, 0.1473, 0.8379], ["Y", 0.8469, 0.8423, 0.7343], ["O", 0.0005, 0.9959, 0.9602], ["O", 0.842, 0.5885, 0.9], ["O", 0.9443, 0.8308, 0.8926], ["O", 0.738, 0.9991, 0.9065], ["O", 0.0671, 0.7026, 0.7102], ["B", 0.2085, 0.2253, 0.8308], ["Y", 0.9861, 0.1387, 0.6781], ["Y", 0.457, 0.1426, 0.7433], ["O", 0.5111, 0.4453, 0.8933], ["O", 0.6987, 0.8298, 0.8317], ["Y", 0.1702, 0.0238, 0.7907], ["O", 0.1701, 0.324, 0.9624], ["Y", 0.676, 0.1754, 0.682], ["O", 0.1598, 0.8385, 0.9613], ["O", 0.457, 0.5711, 0.857], ["O", 0.8566, 0.1957, 0.9594], ["Y", 0.8416, 0.7373, 0.8115], ["O", 0.8882, 0.5796, 0.7905], ["O", 0.1533, 0.2686, 0.8527], ["O", 0.9848, 0.4283, 0.8376], ["O", 0.8033, 0.0968, 0.7084], ["O", 0.8238, 0.6965, 0.6473], ["O", 0.5193, 0.5068, 0.6497], ["Y", 0.0405, 0.675, 0.9305], ["O", 0.2009, 0.8409, 0.8127], ["Y", 0.5312, 0.5133, 0.7511], ["O", 0.6295, 0.5801, 0.7968], ["Y", 0.1024, 0.6029, 0.8037], ["O", 0.6689, 0.3295, 0.9609], ["Y", 0.2137, 0.5112, 0.8691], ["O", 0.9893, 0.4081, 0.7718], ["O", 0.2262, 0.8407, 0.9006], ["Y", 0.3286, 0.0016, 0.6752], ["Y", 0.917, 0.54, 0.7437], ["O", 0.8343, 0.673, 0.9559], ["O", 0.1923, 0.8165, 0.6499], ["O", 0.5997, 0.6955, 0.8969], ["O", 0.4053, 0.8235, 0.7989], ["B", 0.8096, 0.8178, 0.6578], ["Y", 0.4499, 0.6559, 0.9372], ["O", 0.9506, 0.9648, 0.8323], ["Y", 0.3064, 0.3067, 0.9327], ["O", 0.6867, 0.8245, 0.6462], ["Y", 0.1783, 0.6442, 0.6748], ["O", 0.5045, 0.5157, 0.7036], ["O", 0.2711, 0.4669, 0.9113], ["O", 0.2477, 0.5451, 0.8206], ["O", 0.7513, 0.3173, 0.7581], ["O", 0.6475, 0.8121, 0.9591], ["O", 0.5776, 0.0331, 0.7249], ["O", 0.3676, 0.7536, 0.8788], ["O", 0.027, 0.0125, 0.7147], ["O", 0.8371, 0.1797, 0.6516], ["B", 0.5224, 0.567, 0.8818], ["O", 0.8108, 0.0679, 0.8453], ["Y", 0.3542, 0.3281, 0.6756], ["Y", 0.6799, 0.165, 0.9355], ["Y", 0.7056, 0.5498, 0.6841], ["O", 0.3444, 0.1777, 0.962], ["O", 0.7248, 0.3733, 0.6494]]}, "definitions": "The barrier for holes is the channel's valence edge less the insulator's, and that for electrons is the insulator's conduction edge less the channel's. By our own rule, the glass's valence edge passes over one filled level for every 20 anions, which in oxides usually puts it 0.2 to 0.7 eV under the highest, and with nitrogen can put it further. Its conduction edge passes over up to as many empty levels that are spread over fewer than ten atoms.", "run_times": ["r²SCAN and HSE06 on the channel's crystal (4 atoms): 11 s on 16 vCPUs (Intel Xeon).", "melt, quench and vibrations of the glass with PET-MAD, 6 runs (100 atoms): 1,463 to 1,581 s each on 4 vCPUs (AMD EPYC).", "r²SCAN relaxation of the glass in the DFT code, 6 runs (100 atoms): 143 to 268 s each on 16 vCPUs (AMD EPYC).", "levels of the glass in the DFT code, once with HSE06 and twice with dielectric-dependent PBE0, 6 runs (100 atoms): 179 to 656 s each on 16 vCPUs (AMD EPYC, Intel Xeon).", "melt and quench of the insulator on the channel with PET-MAD, 10 runs (287 atoms): 721 to 3,861 s each on 16 vCPUs (AMD EPYC, Intel Xeon).", "r²SCAN relaxation of the stack in the DFT code, 10 runs (377 atoms): 347 to 742 s each on 16 vCPUs (AMD EPYC, Intel Xeon)."]}